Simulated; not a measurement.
{"formula": "LaZn5", "space_group": "Cmmm", "property": "relaxed structure and formation energy", "method": {"name": "r²SCAN", "program": "dft", "known_error": "On alloys and other crystals with few anions or none in our tests, it missed measured formation enthalpies by 0.05 eV per atom and volumes by 1.5% on average. Its competing phases and elements may have used any of our builds. Put on one zero, their energies agreed within 0.13 meV per atom in nine of ten, but about one magnetic run in fifty ended in another state."}, "notes": ["The hull is built from a list of measured and predicted phases of these elements, in the same method. Most of those were relaxed by a learned potential and then loosely by DFT, which in a few left the potential's cell as it was.", "The states at the Fermi level are averaged over about 0.1 eV.", "A label such as Zn1 counts that element's sites, in the structure's order.", "The formation energy is relative to double hcp La and hcp Zn."], "caution": "Some of these results are doubtful; see the notes after them.", "structure": {"cell": {"a": 5.128, "b": 9.814, "c": 4.536}, "sites": [["La", "2a", 0, 0, 0], ["Zn", "2c", 0.5, 0, 0.5], ["Zn", "4i", 0, 0.3292, 0], ["Zn", "4j", 0, 0.2255, 0.5]], "relaxed_in": "r²SCAN", "before_relaxation": {"source": "a guess, made by putting other elements into a known structure and scaling its cell", "space_group": "Cmmm", "cell": {"a": 4.271, "b": 12.241, "c": 4.323}, "sites": [["La", "2a", 0, 0, 0], ["Zn", "2c", 0.5, 0, 0.5], ["Zn", "4i", 0, 0.3301, 0], ["Zn", "4j", 0, 0.1628, 0.5]]}}, "values": {"formation_energy_eV_per_atom": -0.1, "energy_above_hull_meV_per_atom": 248, "cohesive_energy_eV_per_atom": 1.98, "band_gap_eV": 0.0, "states_at_fermi_level_per_eV_per_atom": 0.38, "unenhanced_sommerfeld_coefficient_mJ_per_K2_per_mol_of_atoms": 0.9, "density_g_per_cm3": 6.78, "volume_Å3_per_atom": 19.02, "magnetic_order": "none", "dimensions_of_bonding": 3, "is_polar": false, "nearest_neighbours_Å": {"Zn–Zn": 2.49, "La–Zn": 3.06}, "neighbours": {"La": "14 Zn at 3.06 to 3.42 Å", "Zn1": "6 Zn (2 at 2.69 and 4 at 2.82 Å) and 4 La at 3.42 Å [4 more Zn at 3.39 Å]", "Zn2": "6 Zn (2 at 2.49, 2 at 2.82 and 2 at 3.00 Å, the nearest two 132° apart) and 3 La (2 at 3.06 and 1 at 3.23 Å)", "Zn3": "5 Zn (2 at 2.49, 2 at 2.61 and 1 at 2.69 Å) and 2 La at 3.17 Å"}, "lowest_mixture_of_other_formulas": [{"formula": "LaZn4", "space_group": "Cmcm", "share_of_atoms": 0.583, "formation_energy_eV_per_atom": -0.372, "structure_is_from": "the Materials Project"}, {"formula": "La3Zn22", "space_group": "I4_1/amd", "share_of_atoms": 0.417, "formation_energy_eV_per_atom": -0.314, "structure_is_from": "the Materials Project"}], "energy_above_that_mixture_meV_per_atom": 248}, "measured": ["Measured on LaZn5 (P6/mmm): formation enthalpy -188 kJ/mol (give or take 0.039, at 298 K, by solution calorimetry in tin).", "Measured on LaZn5 (P6/mmm): formation enthalpy -0.3254 eV/atom (powder, 298 K, solution calorimetry in liquid tin).", "Measured on LaZn5 (P6/mmm): volume 18.36 Å³/atom (296 K, diffraction)."], "notes_on_the_results": {"notes": ["DFT reaches this structure both by itself and after a learned potential has taken the relaxation's first steps. No distortion of lower symmetry was looked for, except any that an order of spins or orbitals brings, so the crystal may be unstable against one.", "The crystal's relaxation moved far from the starting structure.", "Another structure of this formula, a measured one (COD 2233312) in space group P6/mmm, lies 247 meV per atom below the crystal. That structure has a formation energy of −0.347 eV per atom and 17.9 Å³ per atom, and is listed with 6 atoms in its primitive cell. On its own mesh of k-points, that structure's gap is zero in r²SCAN.", "No lower state came from starting with parallel or opposed spins."]}, "run_times": {"relaxation_and_ground_state": ["The learned potential PET-MAD, first guess at the structure, which DFT may not use (6 atoms): 10 s on 4 vCPUs (AMD EPYC).", "r²SCAN single point, 11 runs: from 5 s (6 atoms, 300 k-points, light settings) to 11 s (12 atoms, 160 k-points, spin-polarised, light settings) on 4 vCPUs, summing to 82 s.", "r²SCAN single point, 2 runs (12 atoms, spin-polarised, light settings): 5 s (168 k-points) and 9 s (150 k-points) on 16 vCPUs.", "r²SCAN relaxation, 5 runs (6 atoms): from 6 s (128 k-points, 2 steps) to 89 s (320 k-points, 12 steps) on 4 vCPUs, summing to 2.3 min.", "r²SCAN relaxation (6 atoms, 864 k-points, 4 steps): 13 s on 16 vCPUs (Intel Xeon).", "r²SCAN single point with band energies (6 atoms, 420 k-points, bands at 316 k-points): 10 s on 16 vCPUs (Intel Xeon).", "Together these used 25 vCPU-minutes."]}}